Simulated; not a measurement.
{"formula": "Sc4IrIn3", "space_group": "P4/mmm", "property": "Bader charges", "method": {"name": "r²SCAN, with Bader's analysis of the density", "program": "our DFT code", "known_error": "In our tests on over 100 crystals, our DFT code's and VASP's mean charges of an element differed by 0.01 e in the median, and by about 0.3 e at most, in perchlorates, where our DFT code's match a calculation with all the electrons."}, "notes": ["Sites are numbered by element in the order of the structure's list, and are given only where an element's atoms differ by 0.05 e or more.", "A Bader charge is not an oxidation state: in a salt it's usually smaller, and in an alloy it also counts how the atoms share the space.", "Our own script averages the atoms' charges, and gives any maximum of the density on a bond between two like atoms of a non-metal or metalloid to those atoms.", "Electrons between the atoms, as in an electride, count as an atom's unless the density has a maximum there.", "The values leave out spin–orbit coupling.", "The remaining notes are on the crystal's structure and ground state.", "r²SCAN can give a metal moments that are too large, or that the real one lacks, and can choose the wrong order."], "caution": "The crystal's structure or ground state is in some doubt; see the notes after the results.", "structure": {"cell": {"a": 3.162, "c": 16.715}, "sites": [["Sc", "2g", 0, 0, 0.0992], ["Sc", "2g", 0, 0, 0.3673], ["Ir", "1c", 0.5, 0.5, 0], ["In", "1d", 0.5, 0.5, 0.5], ["In", "2h", 0.5, 0.5, 0.2368]], "relaxed_in": "r²SCAN", "starting_structure": "a calculated one from the Alexandria database"}, "values": {"mean_charges_e": {"Sc": 1.38, "Ir": -1.98, "In": -1.18}, "charges_of_unlike_sites_e": {"Sc1": 1.52, "Sc2": 1.25, "In1": -1.23, "In2": -1.16}, "mean_basin_volumes_Å3": {"Sc": 12.6, "Ir": 26.4, "In": 30.1}}, "ground_state": {"method": "r²SCAN", "program": "our DFT code", "energy_above_hull_meV_per_atom": 5, "magnetic_order": "antiferromagnetic", "kind_of_order_is_decided_in_this_method": false}, "notes_on_the_results": {"notes": ["The remaining notes are on the crystal's structure and ground state.", "The magnetic order is undecided, since the lowest states are too close to rank with confidence."]}, "run_times": {"this_property": ["Our DFT code, r²SCAN single point with Bader charges (8 atoms, 484 k-points, spin-polarised): 1.7 min on 4 vCPUs (AMD EPYC)."]}}